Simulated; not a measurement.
{"formula": "ZrSiO4", "space_group": "I4_1/amd", "property": "relaxed structure and ground state", "method": {"name": "r²SCAN+D4", "program": "dft", "in_general": "The crystal is relaxed with density functional theory in a plane-wave PAW code, using r²SCAN+D4, with spin. That is r²SCAN, a meta-GGA functional, with the D4 correction for dispersion forces. DFT starts from a learned potential's guess (PET-MAD or PET-OMat) where that lies near the starting structure, and from the starting structure too where the guess goes far. A few collinear magnetic orders are tried wherever a moment survives, and the relaxation keeps the starting symmetry unless such an order lowers it. All this is at 0 K, for perfectly ordered crystals, without zero-point energy, spin–orbit coupling or a Hubbard U. D4 adds an attraction between pairs of atoms, whose strength goes by their elements, their numbers of neighbours and their estimated charges, and a term for triples. For many elements the pairs' strength can change abruptly with the number of neighbours, which put steps of up to 40 meV per atom in the energies of their measured crystals as we scaled the cells. Such steps turned up with Be, Na, Mg, K, Ca, Cr, Mn, Fe, Co, Ni, Rb, Sr, Tc, Ru, Pd, In, Sn, Cs, Ba, Eu, Re, Os, Tl and Pb, though seldom with some of them. Smaller ones, of up to about 7 meV per atom, also turned up with some of the other elements, most often Mo and W."}, "values": {"volume_Å3_per_atom": 10.89, "density_g_per_cm3": 4.66, "formation_energy_eV_per_atom": -3.472, "band_gap_eV": 5.27, "least_direct_gap_eV": 5.5, "magnetic_order": "none"}, "structure": {"origin_choice": 2, "cell": {"a": 6.61, "c": 5.981}, "sites": [["Zr", "4a", 0, 0.75, 0.125], ["Si", "4b", 0, 0.25, 0.375], ["O", "16h", 0, 0.0658, 0.1958]], "relaxed_in": "r²SCAN+D4", "starting_structure": "a measured one from the Crystallography Open Database", "before_relaxation": {"space_group": "I4_1/amd", "origin_choice": 2, "cell": {"a": 6.614, "c": 5.985}, "sites": [["Zr", "4a", 0, 0.75, 0.125], ["Si", "4b", 0, 0.25, 0.375], ["O", "16h", 0, 0.0658, 0.1954]]}}, "measured": ["Measured at an unlisted temperature: a = 6.604 Å and c = 5.978 Å (Kolesov et al., European Journal of Mineralogy, 2001; COD 9005518). The relaxed volume is 0.2% larger. In the measured cell, the relaxed fractional coordinates put every atom within 0.01 Å of its measured place.", "The calculation began from the structure of COD 9002555 (Finch et al., American Mineralogist 86, 681, 2001)."], "notes_on_the_results": {"notes": ["Relaxed ZrSiO₄: space group I4_1/amd, 12 atoms in the primitive cell, 10.89 Å³ per atom, 4.66 g/cm³", "Neighbours: Zr has 8 O (4 at 2.13 and 4 at 2.27 Å). Si has 4 O at 1.62 Å [SiO₄ tetrahedron, angles 97 to 116°]. O has 1 Si at 1.62 Å and 2 Zr at 2.13 and 2.27 Å. The shortest Zr–Si distance is 2.99 Å, Zr–Zr 3.63 Å and Si–Si 3.63 Å.", "Formation energy: −3.472 eV per atom, from ω-Zr (space group P6/mmm; r²SCAN+D4 puts this form 13 meV per atom lower than hcp Zr), Si (space group Fd-3m) and O₂ molecules.", "Magnetism: no moments survive from a start with parallel spins.", "Band gap (r²SCAN+D4): 5.27 eV, indirect, from Γ to a point near k = (0.42, 0.39, 0.45). The least direct gap is 5.50 eV, at Γ. Here k is in the reciprocal axes of the conventional cell."]}, "run_times": {"this_calculation": ["r²SCAN+D4 single point, 2 runs (12 atoms): 5 s (7×7×7 k-mesh) and 7 s (4×4×4 k-mesh, spin-polarised) on 4 vCPUs (Intel Xeon).", "r²SCAN+D4 relaxation (12 atoms, 4×4×4 k-mesh, 5 steps): 14 s on 4 vCPUs (Intel Xeon).", "r²SCAN+D4 single point with band energies, 3 runs (12 atoms, 4×4×4 k-mesh): from 3 s (bands at 27 k-points) to 7 s (bands at 60 k-points) on 4 vCPUs (Intel Xeon), summing to 14 s.", "Together these used 2.7 vCPU-minutes."]}}